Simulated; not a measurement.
{"formula": "BeBr2", "space_group": "Ibam", "property": "relaxed structure and ground state", "method": {"name": "optB86b-vdW", "program": "VASP 6.6.1", "in_general": "The crystal is relaxed with density functional theory in VASP, a plane-wave PAW code, using optB86b-vdW, a nonlocal van der Waals functional, with spin. DFT starts from a learned potential's guess (PET-MAD or PET-OMat) where that lies near the starting structure, and from the starting structure too where the guess goes far. A few collinear magnetic orders are tried wherever a moment survives, and the relaxation keeps the starting symmetry unless such an order lowers it. All this is at 0 K, for perfectly ordered crystals, without zero-point energy, spin–orbit coupling or a Hubbard U. VASP gives the energies, forces and stresses, and our own optimiser moves the atoms and the cell, with the stress corrected for the finite cutoff."}, "structure": {"cell": {"a": 5.482, "b": 10.379, "c": 5.534}, "sites": [["Be", "4a", 0, 0, 0.25], ["Br", "8j", 0.2199, 0.1165, 0]], "relaxed_in": "optB86b-vdW", "starting_structure": "a measured one from the Crystallography Open Database", "before_relaxation": {"space_group": "Ibam", "cell": {"a": 5.569, "b": 10.405, "c": 5.543}, "sites": [["Be", "4a", 0, 0, 0.25], ["Br", "8j", 0.2142, 0.115, 0]]}}, "values": {"volume_Å3_per_atom": 26.24, "density_g_per_cm3": 3.56, "formation_energy_eV_per_atom": -1.027, "band_gap_eV": 5.19, "least_direct_gap_eV": 5.33, "magnetic_order": "none"}, "measured": ["Measured at an unlisted temperature: a = 5.569 Å, b = 10.405 Å and c = 5.543 Å (Zhurnal Neorganicheskoi Khimii 45, 1619, 2000; COD 1526850). The relaxed volume is 2.0% smaller. In the measured cell, the relaxed fractional coordinates put every atom within 0.04 Å of its measured place."], "notes_on_the_results": {"notes": ["Relaxed BeBr₂: space group Ibam, 6 atoms in the primitive cell, 26.24 Å³ per atom, 3.56 g/cm³", "Neighbours: Be has 4 Br at 2.20 Å [BeBr₄ tetrahedron, angles 102 to 113°]. Br has 2 Be at 2.20 Å (78° apart). The shortest Be–Be distance is 2.77 Å.", "The strongest bonds, judged by their lengths, form chains, and the shortest contact between those is Br–Br at 3.90 Å.", "Formation energy: −1.027 eV per atom, from hcp Be (space group P6_3/mmc) and solid Br₂ (space group Cmce).", "Magnetism: no moments survive from a start with parallel spins.", "Band gap (optB86b-vdW): 5.19 eV, indirect, from a point near k = (0.53, 0, 0) to Γ. The least direct gap is 5.33 eV, at Γ. Here k is in the reciprocal axes of the conventional cell."]}, "run_times": {"this_calculation": ["VASP, optB86b-vdW single point (6 atoms, 32 k-points, spin-polarised, light settings): 25 s on 16 vCPUs (AMD EPYC).", "The learned potential PET-OMat, finite-difference Hessian to precondition DFT's relaxation, 2 runs (6 atoms): 8 to 10 s each on 4 vCPUs (AMD EPYC).", "VASP, optB86b-vdW relaxation, 2 runs (6 atoms): 83 s (128 k-points, 3 steps) and 89 s (32 k-points, 5 steps) on 16 vCPUs (AMD EPYC).", "VASP, optB86b-vdW single point with band energies (6 atoms, 72 k-points, bands at 104 k-points): 56 s on 16 vCPUs (Intel Xeon).", "Together these used 69 vCPU-minutes."]}}